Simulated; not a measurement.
{"molecule": "InMe2(CH2Ph)", "what": "The cross section and rate for the ionisation of (benzyl)dimethylindium by electrons, with its polarisability, in the gas", "formula": "C9H13In", "ligands": {"Me": "methyl", "CH2Ph": "benzyl"}, "about": "Each species is calculated as one molecule in vacuum, in its lowest form found. Molecules are chosen to fill series, and some have never been made.", "series": ["The ions of MMe2(CH2Ph), in the gas", "The ions of InMe2X, in the gas"], "method": {"structure": "The lowest form found of the neutral, a singlet, from starts that the learned potential OrbMol-v2 proposed. It was relaxed in ωB97X-D3(BJ), in PySCF.", "cross_section": "The binary-encounter-Bethe (BEB) model of Kim and Rudd (Phys. Rev. A 50, 3954), a formula with no fitted constant, on the binding and kinetic energies of Hartree–Fock orbitals from PySCF 2.15.1. Those are in def2-TZVP. The level with the largest share (98%) of the orbital that ωB97X-D3(BJ)'s ion lacks is moved to ωB97M-V's vertical ionisation energy, as is any that lies above that, and the others keep Hartree–Fock's energies, which are often too deep. The rates depend strongly on those levels, so they're rougher than the peak. It's the total over all the ions that a collision gives, but leaves out excitation followed by autoionisation. Orbitals of like energies are listed together. Atoms beyond Ne have that basis uncontracted, and SBKJC core potentials, after Huo and Kim (Chem. Phys. Lett. 319, 576). Ionisation from those cores is left out.", "on_G₀W₀'s_levels": "The same sum, on ωB97X-D3(BJ)'s orbitals in that basis, with their binding energies from PySCF's G₀W₀ (density-fitted, by analytic continuation), and with no level moved. Each estimates a band of the photoelectron spectrum, without spin–orbit coupling, though beyond about 20 eV a real band often breaks up into satellites. Levels that DFT puts deeper than 40 eV only keep DFT's energies, and are marked so. A level's make-up is Löwdin's, in the free atoms' orbitals.", "dipole_and_polarisability": "ωB97M-V without its VV10 term, in PySCF, with all electrons in x2c-TZVPPall and diffuse functions. The polarisability is the electronic part alone, from the dipole in small static fields."}, "checks_against_measurements": ["On 13 measured peak cross sections of main-group molecules (etchants, CO2 and halides of Si, Ga, Ge and Sn), BEB on Hartree–Fock's levels is off by a mean of 1.54 Å² (20.6%), and it misses the limits that were set beforehand (20% in values, 50% in their differences, and 85% of those with the right sign). Its mean signed error is -9.8%, and its largest is 3.71 Å². Its differences between related molecules are 38% off, and 10 of the 11 that are clearly not zero have the right sign. On those 13, BEB on G₀W₀'s levels is off by 22.7%, and misses the limits too. On 7 more (alcohols, oxides of nitrogen and C2H2), which are too few to judge, the two are off by 12.5% and 20.6%, or 16.1% and 19.5% with a rough value for SiMe4.", "The rates, and the cross sections away from the peak, aren't checked.", "On 240 measured photoelectron bands up to 20 eV, of 50 small closed-shell molecules with no metal (matched in order), G₀W₀ is off by a mean of 0.24 eV (1.6%) and at most 1.0 eV, which passes the limit of 3% that was set beforehand. On 58 measured first bands of closed shells, many with heavy atoms, G₀W₀ is off by a mean of 0.15 eV (1.3%) and at most 0.5 eV, which passes the limit of 3% that was set beforehand. Radicals' aren't checked.", "On 16 measured polarisabilities (of hydrides, halides, three metallocenes and OsO4), ωB97M-V is off by a mean of 0.31 Å³ (3.6%), which passes the limit of 6% that was set beforehand, as do its trends. It had no case like this one, so this counts as unchecked."], "vertical_ionisation_energy_eV": {"ωB97M-V": 7.72, "PBE0-D3(BJ)": 7.54, "r²SCAN-D4": 7.43, "B2GP-PLYP-D3(BJ)": 7.72}, "Hartree–Fock_orbitals_[binding_eV,kinetic_eV,electrons]": [[7.9, 31.0, 2, "moved to the ionisation energy"], [9.1, 28.1, 2], [9.9, 31.2, 2], [10.5, 30.1, 2], [13.1, 24.9, 2], [13.1, 37.4, 4], [14.4, 27.4, 6], [14.5, 25.3, 4], [14.7, 25.2, 2], [15.3, 32.1, 2], [15.8, 32.2, 2], [17.1, 35.2, 4], [18.6, 27.1, 2], [21.4, 38.1, 2], [22.3, 38.2, 2], [24.4, 42.0, 6], [27.3, 120.0, 4], [27.4, 51.4, 2], [27.4, 108.0, 6], [28.3, 50.5, 2], [31.2, 39.0, 2], [96.7, 89.6, 6], [143.9, 59.7, 2], [305.4, 435.9, 18]], "BEB_cross_section_Å²": {"8 eV": 0.0678, "10 eV": 0.756, "12 eV": 2.05, "15 eV": 4.37, "20 eV": 9.77, "30 eV": 17.4, "50 eV": 24.0, "70 eV": 25.3, "100 eV": 24.6, "200 eV": 19.6, "500 eV": 11.6, "1000 eV": 7.08}, "its_peak": {"eV": 74, "Å²": 25.4}, "BEB_rate_coefficient_for_Maxwellian_electrons_m³_per_s": {"kT = 2 eV": {"value": 1.1e-15, "with_the_methods'_highest_and_lowest_ionisation_energies": [1.1e-15, 1.2e-15]}, "kT = 3 eV": {"value": 6.9e-15, "with_the_methods'_highest_and_lowest_ionisation_energies": [6.9e-15, 7.3e-15]}, "kT = 5 eV": {"value": 3.8e-14, "with_the_methods'_highest_and_lowest_ionisation_energies": [3.8e-14, 3.9e-14]}, "kT = 10 eV": {"value": 1.8e-13, "with_the_methods'_highest_and_lowest_ionisation_energies": [1.8e-13, 1.8e-13]}}, "on_G₀W₀'s_levels": {"G₀W₀_levels_[binding_eV,kinetic_eV,electrons,make-up]": [[7.8, 33.3, 2, "87% C 2p"], [9.1, 31.1, 2, "94% C 2p"], [9.4, 31.5, 2, "82% C 2p"], [10.0, 31.4, 2, "86% C 2p"], [11.9, 38.5, 4, "74% C 2p, 25% H 1s"], [12.2, 26.0, 2, "79% C 2p"], [13.2, 31.3, 2, "63% C 2p, 34% H 1s"], [13.5, 31.0, 2, "74% C 2p"], [13.7, 26.6, 10, "62% C 2p, 32% H 1s"], [14.3, 33.1, 2, "72% C 2p, 25% H 1s"], [15.3, 35.6, 4, "66% C 2p, 22% H 1s"], [16.8, 28.0, 2, "60% C 2p, 28% H 1s"], [18.8, 38.5, 2, "50% C 2p, 27% C 2s"], [19.5, 38.8, 2, "52% C 2p, 29% C 2s"], [21.3, 46.1, 6, "43% C 2s, 29% H 1s"], [23.3, 43.9, 2, "58% C 2s, 27% C 2p"], [23.7, 111.6, 10, "90% In 4d"], [24.1, 47.4, 2, "55% C 2s, 23% C 2p"], [26.2, 39.5, 2, "72% C 2s"], [84.5, 89.9, 6, "100% In 4p", "DFT's"], [127.7, 60.5, 2, "98% In 4s", "DFT's"], [279.4, 435.5, 18, "99% C 1s", "DFT's"]], "BEB_cross_section_Å²": {"8 eV": 0.042, "10 eV": 0.778, "12 eV": 2.17, "15 eV": 5.39, "20 eV": 11.6, "30 eV": 20.5, "50 eV": 27.4, "70 eV": 28.7, "100 eV": 27.7, "200 eV": 21.9, "500 eV": 12.9, "1000 eV": 7.83}, "its_peak": {"eV": 71, "Å²": 28.7}, "BEB_rate_coefficient_for_Maxwellian_electrons_m³_per_s": {"kT = 2 eV": 1.2e-15, "kT = 3 eV": 7.9e-15, "kT = 5 eV": 4.5e-14, "kT = 10 eV": 2.1e-13}, "agreement": "Its first level, at 7.81 eV, is 1% above ωB97M-V's vertical ionisation energy. Its peak is 13% above that on Hartree–Fock's levels, and its rate at kT = 3 eV is 15% above theirs."}, "in_ωB97M-V": {"dipole_moment_D": 0.9, "mean_polarisability_Å³": 21.9}, "atoms_in_ωB97X-D3(BJ)_Å": "In 0.000 0.000 0.000; C 1.925 -0.794 -0.521; H 2.361 -0.297 -1.400; H 2.622 -0.679 0.325; H 1.837 -1.872 -0.732; C -0.917 1.743 -0.853; H -0.366 2.122 -1.727; H -0.970 2.547 -0.101; H -1.948 1.509 -1.161; C -3.113 -1.723 -0.192; C -3.722 -2.544 -1.143; C -3.132 -3.754 -1.514; C -1.925 -4.132 -0.921; C -1.318 -3.311 0.030; C -1.902 -2.092 0.423; C -1.207 -1.172 1.384; H -3.587 -0.778 0.091; H -4.668 -2.233 -1.598; H -3.609 -4.397 -2.258; H -1.451 -5.077 -1.201; H -0.372 -3.620 0.488; H -1.921 -0.543 1.934; H -0.583 -1.726 2.099", "run_times": ["ωB97X-D3(BJ) relaxations of a neutral species, with its vibrations, and its single points in four functionals and with spin–orbit coupling, and its ions at that structure, its Hartree–Fock orbitals and its dipole in small fields, in PySCF (23 atoms): 730 s on 16 vCPUs (AMD EPYC).", "ωB97X-D3(BJ) single points of a neutral and its cation, with the neutral's Hartree–Fock orbitals and G0W0 levels, in PySCF (23 atoms): 261 s on 16 vCPUs (Intel Xeon)."]}